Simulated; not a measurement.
{"formula": "K3VTe4", "space_group": "I-43m", "property": "relaxed structure and formation energy", "method": {"name": "r²SCAN+rVV10", "program": "dft"}, "notes": ["A learned potential took the relaxation's first steps, and DFT finished it. No distortion of lower symmetry was looked for, except any that an order of spins or orbitals brings, so the crystal may be unstable against one.", "The values with spin–orbit coupling rest on a further run, with no atom moved. All the others leave it out.", "The hull is built from a list of measured and predicted phases of these elements, in the same method. Most of those were relaxed by a learned potential and then loosely by DFT, which in a few left the potential's cell as it was.", "In our tests the cohesive energies of 22 transition metals missed by 0.4 eV per atom on average, and a compound carries its elements' errors in proportion.", "The formation energy is relative to bcc K, bcc V and trigonal Te.", "Without spin–orbit coupling, a narrow gap in r²SCAN+rVV10 of a compound of Sb, Te, Hg or Tl can be too wide as well as too narrow.", "With spin–orbit coupling a gap in r²SCAN+rVV10 is usually too narrow, so it needn't be nearer the real one than the gap without."], "values": {"formation_energy_eV_per_atom": -0.87, "energy_above_hull_meV_per_atom": 51, "cohesive_energy_eV_per_atom": 3.08, "band_gap_eV": 0.71, "gap_is_direct": true, "least_direct_gap_eV": 0.71, "density_g_per_cm3": 3.85, "volume_Å3_per_atom": 36.58, "magnetic_order": "none", "formation_energy_with_spin_orbit_eV_per_atom": -0.866, "band_gap_with_spin_orbit_eV": 0.57, "least_direct_gap_with_spin_orbit_eV": 0.57, "dimensions_of_bonding": 3, "is_polar": false, "nearest_neighbours_Å": {"V–Te": 2.51, "K–Te": 3.42}, "neighbours": {"K": "8 Te (4 at 3.42 and 4 at 4.13 Å) [KTe₈ triangular dodecahedron]", "V": "4 Te at 2.51 Å [VTe₄ tetrahedron]", "Te": "1 V at 2.51 Å and 6 K (3 at 3.42 and 3 at 4.13 Å)"}, "lowest_mixture_of_other_formulas": [{"formula": "K5Te3", "space_group": "I4/m", "share_of_atoms": 0.5, "formation_energy_eV_per_atom": -1.177, "structure_is_from": "the Materials Project"}, {"formula": "VTe2", "space_group": "Pa-3", "share_of_atoms": 0.375, "formation_energy_eV_per_atom": -0.547, "structure_is_by_analogy": true}, {"formula": "K2Te2", "space_group": "Pbam", "share_of_atoms": 0.125, "formation_energy_eV_per_atom": -1.014, "structure_is_by_analogy": true}], "energy_above_that_mixture_meV_per_atom": 51}, "structure": {"cell": {"a": 8.365}, "sites": [["K", "6b", 0, 0.5, 0.5], ["V", "2a", 0, 0, 0], ["Te", "8c", 0.1736, 0.1736, 0.1736]], "relaxed_in": "r²SCAN+rVV10", "before_relaxation": {"source": "a calculated one, made by putting other elements into a structure from the Materials Project or the Crystallography Open Database and relaxing it with the learned potential PET-OMat", "space_group": "I-43m", "cell": {"a": 8.595}, "sites": [["K", "6b", 0, 0.5, 0.5], ["V", "2a", 0, 0, 0], ["Te", "8c", 0.1698, 0.1698, 0.1698]]}}, "notes_on_the_results": {"notes": ["Another structure of this formula, one from Alexandria in space group Pnma, lies 34 meV per atom below the crystal. That structure has a formation energy of −0.903 eV per atom and 36.7 Å³ per atom, and is listed with 32 atoms in its primitive cell. On its own mesh of k-points, that structure's gap is 0.8 eV in r²SCAN+rVV10 (a full calculation, which looks between those k-points, may find it up to 1 eV narrower, or closed).", "No moments survive from a start with parallel spins.", "The band gap is direct, at H."], "on_the_method": {"known_error": "On compounds with a large volume per atom in our tests, it missed measured formation enthalpies by 0.06 eV per atom and volumes by 1.7% on average. Its competing phases and elements may have used any of our builds. Put on one zero, their energies agreed within 0.13 meV per atom in nine of ten, but about one magnetic run in fifty ended in another state."}}, "run_times": {"relaxation_and_ground_state": ["The learned potential PET-OMat, first guess at the structure, which DFT may not use (8 atoms): 9 s on 4 vCPUs (AMD EPYC).", "r²SCAN+rVV10 single point, 2 runs (8 atoms): 13 s (4×4×4 k-mesh) and 14 s (3×3×3 k-mesh, spin-polarised) on 4 vCPUs (Intel Xeon).", "r²SCAN+rVV10 relaxation, 2 runs (8 atoms): 15 s (3×3×3 k-mesh, 5 steps) and 34 s (5×5×5 k-mesh, 4 steps) on 4 vCPUs (Intel Xeon).", "r²SCAN+rVV10 single point with band energies, 2 runs (8 atoms, 5×5×5 k-mesh): 16 s (bands at 2 k-points) and 27 s (bands at 30 k-points) on 4 vCPUs (Intel Xeon).", "r²SCAN+rVV10+SOC single point with band energies, 2 runs (8 atoms, 4×4×4 k-mesh): 10 s (bands at 7 k-points) and 14 s (with a search for the band edges over many further k-points) on 16 vCPUs (Intel Xeon).", "Together these used 15 vCPU-minutes."]}}